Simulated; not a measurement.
{"formula": "GeF2", "space_group": "Pnma", "property": "electronic permittivity and Born charges", "method": {"name": "HSE06 perturbation theory, with the ions held, on the structure from r²SCAN+rVV10", "program": "dft", "known_error": "In our tests of HSE06 on 19 crystals without moments, the electronic permittivity was typically 2% from the measured one, and at worst 35% too low."}, "notes": ["The indices and the reflectance, at normal incidence, hold well below the gap and above the vibrations, and the polarisability is by Clausius and Mossotti's relation. A single permittivity is a mean over directions, and the single index and the reflectance follow from the mean electronic permittivity. The principal indices are listed lowest first, and the birefringence is their spread.", "Tensors have x along a and y in the plane of a and b, and a Born tensor is that of the atom at its site's listed position, with a row for each direction of the field. An element's sites are numbered in the structure's order.", "The remaining notes are on the crystal's structure and ground state.", "The gap of a halide in r²SCAN+rVV10 is typically 25 to 35% too narrow, by our tests."], "caution": "Some of these results are doubtful; see the notes after them.", "structure": {"cell": {"a": 8.271, "b": 5.224, "c": 4.285}, "sites": [["Ge", "4c", 0.1131, 0.25, 0.2612], ["F", "4a", 0, 0, 0], ["F", "4c", 0.2781, 0.25, 0.9819]], "relaxed_in": "r²SCAN+rVV10", "starting_structure": "a calculated one from the Materials Project"}, "values": {"electronic_permittivity": 2.9, "refractive_index": 1.7, "principal_refractive_indices": [1.659, 1.701, 1.748], "birefringence": 0.089, "reflectance_below_the_gap": 0.068, "electronic_polarisability_Å3_per_formula_unit": 4.29, "electronic_permittivity_tensor": [[2.89, 0, 0], [0, 3.06, 0], [0, 0, 2.75]], "born_charges_e": [{"site": "Ge", "mean": 2.74, "tensor": [[2.76, 0, -0.05], [0, 2.75, 0], [-0.02, 0, 2.71]]}, {"site": "F1", "mean": -1.48, "tensor": [[-1.14, -0.84, -0.82], [-1.02, -1.86, -1.33], [-0.56, -0.83, -1.44]]}, {"site": "F2", "mean": -1.26, "tensor": [[-1.62, 0, 0.87], [0, -0.89, 0], [0.51, 0, -1.26]]}]}, "ground_state": {"method": "r²SCAN+rVV10", "program": "dft", "energy_above_hull_meV_per_atom": 28, "magnetic_order": "none"}, "notes_on_the_results": {"notes": ["The structure's stability wasn't tested in HSE06. In r²SCAN+rVV10 a vibration at Γ is imaginary, at 58i cm⁻¹.", "The remaining notes are on the crystal's structure and ground state.", "Another structure of this formula, a measured one (COD 1528938) in space group P2_12_12_1, lies 7 meV per atom below the crystal."]}, "run_times": {"this_property": ["HSE06 single point (12 atoms, 18 k-points): 6 s on 16 vCPUs (AMD EPYC).", "HSE06 DFPT permittivity and Born charges with their ground state (12 atoms, 18 k-points, further k-points of its own for the field's response): 31 s on 16 vCPUs (AMD EPYC).", "Together these used 9.9 vCPU-minutes."]}}